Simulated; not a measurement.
{"formula": "C12H9ClMnN8", "space_group": "P-1", "property": "altermagnetism and spin splitting", "method": {"name": "r²SCAN+rVV10", "program": "dft", "known_error": "Its classing of a given order agreed with a second analysis for all 137 antiferromagnets in our tests, so it is as sure as the calculated order and structure."}, "notes": ["The remaining notes are on the crystal's structure and ground state.", "r²SCAN makes azides too stable beside N₂. So an azide can seem stable though the real one would release energy by giving off N₂.", "Without a U, the gap in r²SCAN+rVV10 of a compound with moments on an open d shell can be several times too narrow.", "r²SCAN+rVV10 can choose the wrong magnetic order, or give one to a crystal that really has none."], "structure": {"cell": {"a": 7.851, "b": 9.488, "c": 9.789, "alpha": 72.31, "beta": 78.78, "gamma": 80.06}, "sites": [["Mn", "2i", 0.1526, 0.0727, 0.0482], ["C", "2i", -0.0009, 0.2542, 0.2623], ["C", "2i", 0.0793, 0.7061, 0.6119], ["C", "2i", 0.1098, 0.3526, 0.1511], ["C", "2i", 0.1299, 0.9621, 0.663], ["C", "2i", 0.1876, 0.8007, 0.5091], ["C", "2i", 0.2153, 0.9297, 0.5356], ["C", "2i", 0.286, 0.4205, 0.9248], ["C", "2i", 0.3123, 0.5607, 0.9319], ["C", "2i", 0.3688, 0.3733, 0.8036], ["C", "2i", 0.4209, 0.6487, 0.8225], ["C", "2i", 0.4802, 0.4592, 0.6951], ["C", "2i", 0.4945, 0.4035, 0.2946], ["N", "2i", 0.0245, 0.8731, 0.762], ["N", "2i", 0.045, 0.8615, 0.0969], ["N", "2i", 0.0628, 0.7501, 0.1943], ["N", "2i", 0.0801, 0.6421, 0.2877], ["N", "2i", 0.1812, 0.3216, 0.0319], ["N", "2i", 0.349, 0.0002, 0.191], ["N", "2i", 0.3459, 0.0191, 0.876], ["N", "2i", 0.5012, 0.9906, 0.1549], ["H", "2i", 0.0541, 0.6037, 0.5962], ["H", "2i", 0.1266, 0.4533, 0.1763], ["H", "2i", 0.1466, 0.0625, 0.687], ["H", "2i", 0.248, 0.7757, 0.4085], ["H", "2i", 0.2489, 0.6038, 0.022], ["H", "2i", 0.2983, 1.006, 0.457], ["H", "2i", 0.3444, 0.2676, 0.7952], ["H", "2i", 0.4382, 0.7574, 0.828], ["H", "2i", 0.454, 0.5795, 0.397], ["Cl", "2i", 0.3581, 0.2947, 0.4325]], "relaxed_in": "r²SCAN+rVV10", "starting_structure": "a measured one from the Crystallography Open Database"}, "values": {"is_altermagnet": false, "largest_spin_moment_within_a_sphere_μB": 4.1}, "ground_state": {"method": "r²SCAN+rVV10", "program": "dft", "energy_above_hull_meV_per_atom": 337, "magnetic_order": "antiferromagnetic"}, "notes_on_the_results": {"notes": ["In the calculated order, spins are parallel out to 3.37 Å, and opposed in all of the Mn–Mn pairs at 5.36 Å. The real crystal's pattern can be another.", "It isn't an altermagnet, since a translation takes one spin's atoms to the other's, which makes the two spins' bands the same at every k-point. None of the orders that were searched is one.", "The remaining notes are on the crystal's structure and ground state.", "Its volume ends 7% smaller than in the measured structure from which it began. The calculation leaves out thermal and zero-point expansion."]}}